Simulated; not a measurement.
{"material": "amorphous Si₂₅Ge₂₃Te₅₂", "family": "selector and phase-change alloys", "design": {"base": "Te", "second": "Ge", "second_percent": 23, "third": "Si", "third_percent": 25, "fourth": null, "fourth_percent": 0}, "nominal_atomic_percent": {"Ge": 23.0, "Si": 25.0, "Te": 52.0}, "method": "One cell of this glass, which learned potentials quenched from the melt and DFT then relaxed. One cell's values scatter about the glass's. The melts were cooled under a load, which was chosen to bring six trial glasses near their measured densities. So fast a quench leaves more disorder than a real glass has, and the composition may really crystallise or unmix. VASP then calculated the cells in r²SCAN+rVV10 at one k-point, without spin. A cell counts as relaxed if no force is over 0.15 eV/Å. A learned potential proposes how the ions follow a strain or a field, and directions in which it slides are pinned. That can leave one cell's modulus a fifth too high. The moduli are Voigt's averages, an upper bound. Neighbours are counted within 0.4 Å of the sum of their covalent radii but not across four-membered rings, and their means are over the atoms. The mean bond length averages each kind of bond's median. The formation energy is from the elements' crystals and molecules, whose runs had their own cutoff and k-meshes, with no correction. The electrons' responses are plain r²SCAN's. The spectrum is of independent electrons on a finer mesh, with the empty bands raised by HSE06's shift. Tauc's line is fitted where α is 100,000 to 400,000 per cm. The index is at 1550 nm, from that spectrum alone. The index leaves out the defects' absorption, below the Tauc gap or under 0.25 eV in r²SCAN. A nearly gapless cell's index can be a fifth from the others'.", "check_against_measurements": {"summary": "Against measurements on chalcogenide films and glasses, this method's mean error, and its root-mean-square error in a change, were: density 3% low and 4% (32 cases, and 1 with no value); Young's modulus 14% low and 20% (32 cases); index 7% high and 11% (18 cases); dielectric constant κ 4% high and 24% (8 cases, and 2 with no value); Tauc gap 22% low and 29% (27 cases). Over amorphous materials of all sorts, they were 1% high and 2% for 50 bond lengths, and 1% high and 13% for 53 coordination numbers. Between like materials the Tauc gap did no better than predicting no change. There were too few cases to judge dielectric constant κ. No formation energy or thermal conductivity was compared.", "properties": {"density": {"bar": "met", "least_change_taken_as_resolved": "10%"}, "Young's modulus": {"bar": "missed, with an error in a change of 20%, against a bar of 13% and 44% for predicting no change", "least_change_taken_as_resolved": "22%"}, "refractive index": {"bar": "missed, with an error in a change of 11%, against a bar of 3.5% and 22% for predicting no change", "least_change_taken_as_resolved": "13%"}, "mean bond length": {"bar": "missed, with an error in a change of 2.7% among films, against a bar of 2% and 22% for predicting no change", "least_change_taken_as_resolved": "4%"}, "mean coordination number": {"bar": "missed, with an error in a change of 13% (15% among films), against a bar of 10% and 69% for predicting no change", "least_change_taken_as_resolved": "17%"}}, "failed": {"Tauc gap, between like materials": "an error in a change of 29%, against a bar of 9% and 24% for predicting no change"}}, "atoms_in_the_cell": {"Ge": 23, "Si": 25, "Te": 52}, "density_g_per_cm3": 4.769, "youngs_modulus_gpa": 26.349, "mean_coordination": 2.92, "mean_bond_length_angstrom": 2.565, "formation_energy_ev_per_atom": 0.055, "bulk_modulus_gpa": 20.905, "shear_modulus_gpa": 10.213, "failures": [], "structure_from_the_learned_potential": {"cubic_cell_side_angstrom": 14.625, "positions_angstrom": {"Ge": [[14.541, 8.289, 9.337], [1.135, 8.219, 3.931], [12.369, 14.246, 14.117], [14.407, 10.744, 0.746], [8.976, 3.376, 8.183], [7.353, 2.538, 4.662], [3.585, 11.142, 8.198], [0.428, 2.347, 11.926], [6.342, 0.639, 8.19], [3.459, 5.906, 6.308], [12.372, 0.128, 1.986], [4.34, 4.102, 3.002], [4.046, 1.349, 6.102], [7.127, 11.327, 6.837], [4.15, 2.834, 9.829], [3.689, 14.482, 11.609], [14.284, 0.125, 12.63], [9.545, 10.543, 7.041], [1.655, 9.255, 10.912], [11.264, 3.195, 12.002], [7.693, 3.552, 10.421], [1.832, 2.671, 6.512], [0.035, 1.976, 9.47]], "Si": [[10.128, 7.337, 9.627], [10.113, 5.189, 4.41], [12.998, 10.189, 9.348], [9.542, 1.432, 4.674], [10.139, 6.821, 6.105], [10.606, 9.676, 9.133], [1.875, 8.194, 13.011], [13.388, 11.662, 11.15], [9.317, 14.257, 6.173], [9.184, 4.512, 12.164], [1.071, 1.798, 2.823], [3.534, 10.05, 5.988], [7.754, 10.076, 12.435], [3.163, 6.004, 0.038], [1.64, 12.321, 9.047], [1.975, 3.931, 3.028], [8.683, 9.662, 14.544], [9.21, 6.872, 11.75], [11.972, 5.959, 9.28], [6.726, 12.852, 0.378], [4.817, 0.447, 2.035], [9.488, 6.471, 0.899], [1.083, 11.53, 11.165], [0.728, 0.145, 4.433], [5.116, 1.958, 3.902]], "Te": [[3.943, 9.053, 9.74], [2.387, 5.839, 12.271], [9.801, 0.634, 2.308], [5.931, 9.301, 5.67], [9.041, 11.917, 1.038], [14.289, 8.328, 14.162], [6.86, 7.818, 11.784], [5.092, 4.489, 0.538], [6.505, 1.211, 10.957], [1.916, 8.164, 6.594], [7.152, 13.393, 5.199], [8.401, 6.487, 7.94], [12.576, 6.818, 6.962], [9.112, 0.446, 8.544], [2.347, 0.136, 9.22], [6.518, 0.772, 0.146], [10.608, 7.99, 13.697], [1.71, 13.062, 13.087], [6.502, 3.364, 7.008], [8.883, 4.183, 0.019], [12.21, 10.0, 2.146], [2.525, 0.909, 0.983], [4.999, 12.552, 2.208], [13.431, 3.899, 13.291], [7.843, 4.844, 3.493], [3.069, 2.399, 12.375], [5.876, 12.252, 8.94], [14.279, 1.158, 6.452], [14.332, 11.612, 7.557], [5.558, 5.052, 10.321], [13.813, 13.065, 3.389], [12.369, 11.595, 13.567], [11.888, 3.383, 9.399], [9.469, 11.207, 10.881], [9.541, 8.965, 4.954], [5.9, 11.739, 12.842], [13.198, 6.957, 11.205], [1.016, 5.435, 1.293], [10.333, 0.844, 12.949], [11.434, 6.213, 2.508], [1.668, 4.028, 8.783], [11.043, 12.446, 6.022], [13.409, 2.481, 2.094], [11.211, 3.167, 5.443], [13.308, 9.291, 4.567], [1.097, 4.861, 5.2], [13.036, 14.042, 10.433], [3.702, 8.488, 0.122], [4.533, 6.534, 3.946], [7.571, 8.023, 1.504], [2.896, 13.757, 5.138], [2.396, 10.633, 3.835]]}}, "structure_relaxed_by_dft": {"cubic_cell_side_angstrom": 14.638, "positions_angstrom": {"Ge": [[14.528, 8.269, 9.455], [1.24, 8.167, 3.835], [12.347, 14.382, 14.052], [14.434, 10.778, 0.784], [9.008, 3.456, 8.149], [7.377, 2.52, 4.648], [3.582, 11.132, 8.261], [0.314, 2.504, 11.86], [6.4, 0.576, 8.187], [3.435, 5.821, 6.262], [12.416, 0.126, 1.941], [4.376, 4.08, 2.923], [4.016, 1.37, 6.099], [7.199, 11.314, 6.9], [4.085, 2.874, 9.824], [3.632, 14.588, 11.669], [14.259, 0.237, 12.541], [9.628, 10.561, 7.104], [1.56, 9.33, 11.029], [11.172, 3.188, 11.984], [7.675, 3.654, 10.372], [1.795, 2.68, 6.473], [14.592, 2.097, 9.389]], "Si": [[10.118, 7.323, 9.645], [10.187, 5.207, 4.418], [12.985, 10.155, 9.455], [9.59, 1.441, 4.657], [10.252, 6.828, 6.127], [10.623, 9.655, 9.204], [1.816, 8.265, 13.117], [13.363, 11.72, 11.176], [9.358, 14.3, 6.184], [9.132, 4.543, 12.168], [1.138, 1.736, 2.852], [3.585, 10.017, 6.051], [7.705, 10.086, 12.407], [3.214, 6.011, 14.638], [1.642, 12.356, 9.076], [2.007, 3.882, 2.971], [8.602, 9.656, 14.526], [9.147, 6.897, 11.754], [11.967, 5.937, 9.359], [6.727, 12.844, 0.341], [4.853, 0.474, 2.054], [9.492, 6.485, 0.888], [1.044, 11.616, 11.189], [0.781, 0.09, 4.452], [5.113, 1.969, 3.895]], "Te": [[3.829, 9.017, 9.781], [2.454, 5.983, 12.232], [9.846, 0.627, 2.286], [5.988, 9.27, 5.793], [9.038, 11.897, 0.999], [14.255, 8.333, 14.301], [6.785, 7.836, 11.749], [5.166, 4.515, 0.471], [6.464, 1.357, 10.895], [1.946, 8.1, 6.565], [7.216, 13.366, 5.222], [8.419, 6.509, 7.898], [12.665, 6.71, 7.041], [9.136, 0.467, 8.56], [2.357, 0.158, 9.241], [6.522, 0.745, 0.122], [10.547, 8.043, 13.677], [1.65, 13.157, 13.101], [6.503, 3.271, 7.023], [8.924, 4.176, 0.028], [12.209, 10.064, 2.184], [2.583, 0.904, 0.971], [5.048, 12.586, 2.226], [13.253, 3.755, 13.452], [7.845, 4.927, 3.663], [2.918, 2.524, 12.377], [5.927, 12.13, 9.022], [14.296, 1.083, 6.478], [14.385, 11.493, 7.606], [5.503, 5.127, 10.197], [13.811, 13.045, 3.379], [12.394, 11.707, 13.614], [11.908, 3.349, 9.407], [9.547, 11.177, 10.995], [9.711, 9.0, 4.996], [5.847, 11.723, 12.849], [13.241, 6.803, 11.302], [1.054, 5.231, 1.107], [10.228, 0.816, 12.801], [11.462, 6.27, 2.495], [1.567, 4.15, 8.699], [11.115, 12.502, 6.111], [13.47, 2.449, 2.246], [11.277, 3.167, 5.428], [13.455, 9.298, 4.53], [1.046, 4.855, 5.093], [13.035, 14.071, 10.346], [3.674, 8.512, 0.207], [4.506, 6.493, 3.897], [7.556, 8.012, 1.507], [2.957, 13.695, 5.171], [2.622, 10.497, 3.786]]}}, "run_times": ["melt and quench on a learned NEP in LAMMPS, and an anneal on PET-MAD-S 1.6, 6 runs (100 atoms): 1,229 to 1,580 s each on 4 vCPUs (AMD EPYC).", "r²SCAN+rVV10 relaxation in VASP, 6 runs (100 atoms): 597 to 1,730 s each on 16 vCPUs (AMD EPYC).", "r²SCAN response to a field in VASP, 3 runs (100 atoms): 1,087 to 6,137 s each on 16 vCPUs (AMD EPYC, Intel Xeon).", "r²SCAN+rVV10 force constants in VASP, 3 runs (100 atoms): 604 to 1,186 s each on 16 vCPUs (AMD EPYC).", "r²SCAN+rVV10 elastic constants in VASP, 6 runs (100 atoms): 767 to 1,756 s each on 16 vCPUs (AMD EPYC, Intel Xeon).", "HSE06 levels in VASP, 4 runs (100 atoms): 194 to 283 s each on 16 vCPUs (AMD EPYC).", "r²SCAN optical spectrum in VASP, 4 runs (100 atoms): 421 to 992 s each on 16 vCPUs (AMD EPYC, Intel Xeon).", "r²SCAN response to a field in VASP, with no result: 125 s on 16 vCPUs (AMD EPYC)."]}